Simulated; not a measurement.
{"formula": "Y2S3", "space_group": "P2_1/m", "property": "elastic stiffness", "method": {"name": "r²SCAN, from the stresses under strains of about 1% with the atoms relaxed, at 0 K", "program": "dft", "known_error": "In our tests of r²SCAN on semiconductors and insulators without moments, the bulk modulus was typically 6% from the measured one (167 crystals), and the shear modulus 4%, mostly too high (57)."}, "notes": ["The constants are the independent ones, in Voigt's notation, with x along a and y in the plane of a and b.", "The first three moduli are a polycrystal's, as Hill's means of Reuss's and Voigt's bounds, and they give the sound speeds and the Debye temperature. The hydrostatic bulk modulus is a single crystal's, in the limit of zero pressure. The minimum conductivity is Cahill's estimate of what vibrations alone would carry in the same solid fully disordered, at high temperature, and isn't the crystal's.", "An elastically stable crystal can still have unstable vibrations.", "The remaining notes are on the crystal's structure and ground state.", "A real form can lie above another if it is made at high pressure or temperature. DFT can also misrank two forms, as r²SCAN puts rutile above anatase, and hcp Co above bcc.", "The gap in r²SCAN is typically 20 to 30% too narrow, by our tests."], "caution": "The crystal's structure or ground state is in some doubt; see the notes after the results.", "structure": {"cell": {"a": 10.201, "b": 4.033, "c": 17.646, "beta": 98.63}, "sites": [["Y", "2e", 0.013, 0.25, 0.101], ["Y", "2e", 0.3112, 0.25, 0.4798], ["Y", "2e", 0.3126, 0.25, 0.7796], ["Y", "2e", 0.3757, 0.25, 0.0699], ["Y", "2e", 0.6702, 0.25, 0.7185], ["Y", "2e", 0.9513, 0.25, 0.3852], ["S", "2e", 0.1323, 0.25, 0.9687], ["S", "2e", 0.1816, 0.25, 0.3184], ["S", "2e", 0.2306, 0.25, 0.6273], ["S", "2e", 0.4484, 0.25, 0.9248], ["S", "2e", 0.4928, 0.25, 0.2319], ["S", "2e", 0.5491, 0.25, 0.5757], ["S", "2e", 0.7897, 0.25, 0.8687], ["S", "2e", 0.8619, 0.25, 0.2177], ["S", "2e", 0.8844, 0.25, 0.5327]], "relaxed_in": "r²SCAN", "starting_structure": "a measured one from the Crystallography Open Database"}, "values": {"bulk_modulus_GPa": 71.0, "shear_modulus_GPa": 33.6, "young_modulus_GPa": 87.1, "poisson_ratio": 0.3, "elastically_stable": true, "elastic_constants_GPa": {"C11": 133, "C12": 41.9, "C13": 55.8, "C22": 120, "C23": 43.9, "C33": 105, "C44": 39.4, "C55": 35.1, "C66": 24.6, "C15": -0.2, "C25": -0.7, "C35": 1.3, "C46": 0.0}, "density_g_per_cm3": 3.8, "hydrostatic_bulk_modulus_GPa": 70.6, "bulk_modulus_bounds_GPa": [70.6, 71.3], "shear_modulus_bounds_GPa": [32.9, 34.3], "universal_anisotropy_index": 0.22, "bulk_over_shear_modulus": 2.11, "young_moduli_along_x_y_z_GPa": [100, 98.4, 75.5], "linear_compressibilities_along_x_y_z_per_TPa": [3.63, 5.07, 5.46], "longitudinal_sound_speed_km_per_s": 5.52, "transverse_sound_speed_km_per_s": 2.97, "mean_sound_speed_km_per_s": 3.32, "debye_temperature_K": 343, "minimum_lattice_thermal_conductivity_W_per_m_K": 0.77}, "measured": ["Measured: density 3.87 g/cm³ (δ)."], "ground_state": {"method": "r²SCAN", "program": "dft", "energy_above_hull_meV_per_atom": 9, "magnetic_order": "none"}, "notes_on_the_results": {"notes": ["The remaining notes are on the crystal's structure and ground state.", "The crystal lies 9 meV per atom above another structure of this formula, one built by analogy with a form of Tm₂S₃, in space group Ia-3."]}, "run_times": {"this_property": ["r²SCAN relaxation in a fixed cell for the elastic constants, 9 runs (30 atoms, 30 k-points): from 14 s (3 steps) to 37 s (5 steps) on 16 vCPUs (AMD EPYC), summing to 4.1 min."]}}